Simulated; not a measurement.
{"formula": "Ti5Mo4In", "space_group": "P4/mmm", "property": "electric field gradients and quadrupole couplings", "method": {"name": "r²SCAN", "program": "dft", "known_error": "In our tests on 74 crystals, 83 quadrupole couplings of various elements lay typically 10% from the measured ones, and within 25% four times in five, though small ones can be far off."}, "notes": ["The gradients are for atoms at rest. Vzz is the tensor's principal value of largest size. A coupling is the size of eQVzz/h, for the isotope's tabulated quadrupole moment Q (Stone, IAEA, INDC(NDS)-0833, 2021). A site's number counts its element's sites in the structure's order.", "Spin–orbit coupling is left out, which can move the gradients at and beside In. In our tests it moved some heavy elements' by next to nothing, and Bi's in Bi₂Se₃ by over half."], "values": {"sites": {"Ti1": {"Vzz_1e21_V_per_m2": 0.64, "asymmetry": 0.0, "isotope": "49Ti", "quadrupole_coupling_size_MHz": 3.83, "highest_NQR_line_MHz": 0.821}, "Ti2": {"Vzz_1e21_V_per_m2": -0.84, "asymmetry": 0.0, "isotope": "49Ti", "quadrupole_coupling_size_MHz": 5.02, "highest_NQR_line_MHz": 1.08}, "Ti3": {"Vzz_1e21_V_per_m2": 1.84, "asymmetry": 0.0, "isotope": "49Ti", "quadrupole_coupling_size_MHz": 11.0, "highest_NQR_line_MHz": 2.35}, "Mo1": {"Vzz_1e21_V_per_m2": -0.58, "asymmetry": 0.0, "isotope": "95Mo", "quadrupole_coupling_size_MHz": 0.306, "highest_NQR_line_MHz": 0.092}, "Mo2": {"Vzz_1e21_V_per_m2": 7.9, "asymmetry": 0.0, "isotope": "95Mo", "quadrupole_coupling_size_MHz": 4.2, "highest_NQR_line_MHz": 1.26}, "In": {"Vzz_1e21_V_per_m2": -7.6, "asymmetry": 0.0, "Vzz_axis": "along c (towards a neighbouring Mo)", "isotope": "115In", "quadrupole_coupling_size_MHz": 142, "highest_NQR_line_MHz": 23.7}}}, "structure": {"cell": {"a": 3.223, "c": 15.822}, "sites": [["Ti", "1a", 0, 0, 0], ["Ti", "2g", 0, 0, 0.1954], ["Ti", "2g", 0, 0, 0.3802], ["Mo", "2h", 0.5, 0.5, 0.0961], ["Mo", "2h", 0.5, 0.5, 0.2946], ["In", "1d", 0.5, 0.5, 0.5]], "relaxed_in": "r²SCAN", "starting_structure": "a calculated one from the Alexandria database"}, "ground_state": {"method": "r²SCAN", "program": "dft", "energy_above_hull_meV_per_atom": 79, "magnetic_order": "none"}, "notes_on_the_results": {"notes": ["By Löwdin's projections, In's p orbital along the axis of Vzz holds 0.97 electrons, and the two across it 0.82 each on average. These counts move charge from anions to cations, so they compare only between sites with like neighbours, and to about 0.03 electron. In our tests an imbalance of under 0.2 electron followed the gradient poorly.", "At Ti1, Ti2, Ti3, Mo1 and Mo2, a coarser mesh of k-points may change the gradient by up to a quarter, or by 0.04 × 10²¹ V/m² where it is small."]}, "run_times": {"this_property": ["r²SCAN single point with electric field gradients (10 atoms, 2,400 k-points): 17 s on 16 vCPUs (AMD EPYC).", "r²SCAN single point with electric field gradients (10 atoms, 1,176 k-points): 32 s on 4 vCPUs (AMD EPYC).", "r²SCAN single point (10 atoms, 512 k-points): 22 s on 4 vCPUs (AMD EPYC).", "Together these used 8.1 vCPU-minutes."]}}